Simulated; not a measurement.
{"formula": "ZrIrAl5", "space_group": "P4/mmm", "property": "Bader charges", "method": {"name": "r²SCAN, with Bader's analysis of the density", "program": "our DFT code", "known_error": "In our tests on over 100 crystals, our DFT code's and VASP's mean charges of an element differed by 0.01 e in the median, and by about 0.3 e at most, in perchlorates, where our DFT code's match a calculation with all the electrons."}, "notes": ["Sites are numbered by element in the order of the structure's list, and are given only where an element's atoms differ by 0.05 e or more.", "A Bader charge is not an oxidation state: in a salt it's usually smaller, and in an alloy it also counts how the atoms share the space.", "Our own script averages the atoms' charges, and gives any maximum of the density on a bond between two like atoms of a non-metal or metalloid to those atoms.", "Electrons between the atoms, as in an electride, count as an atom's unless the density has a maximum there.", "The values leave out spin–orbit coupling."], "structure": {"cell": {"a": 4.194, "c": 6.761}, "sites": [["Zr", "1a", 0, 0, 0], ["Ir", "1b", 0, 0, 0.5], ["Al", "1c", 0.5, 0.5, 0], ["Al", "4i", 0, 0.5, 0.2986]], "relaxed_in": "r²SCAN", "starting_structure": "a calculated one from the Alexandria database"}, "values": {"mean_charges_e": {"Zr": 0.99, "Ir": -5.11, "Al": 0.82}, "charges_of_unlike_sites_e": {"Al1": -0.52, "Al2": 1.16}, "mean_basin_volumes_Å3": {"Zr": 16.2, "Ir": 39.8, "Al": 12.6}}, "ground_state": {"method": "r²SCAN", "program": "our DFT code", "energy_above_hull_meV_per_atom": 20, "magnetic_order": "none"}, "run_times": {"this_property": ["Our DFT code, r²SCAN single point with Bader charges (7 atoms, 720 k-points): 20 s on 4 vCPUs (AMD EPYC)."]}}